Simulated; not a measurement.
{"formula": "C2H3AgN4", "space_group": "C2/c", "property": "Seebeck coefficient against doping and temperature", "of": {"carriers": "electrons"}, "method": {"name": "Boltzmann equation at a constant relaxation time, on r²SCAN's bands with spin–orbit coupling and without rVV10", "program": "The DFT code and BoltzTraP2 26.3.1", "known_error": "In our only tests with gaps over 1 eV in r²SCAN, on three oxides and TiCoSb, whose gaps reach 2.2 eV, it fell short of all 14 measured coefficients, typically by a third."}, "notes": ["BoltzTraP2 interpolated the bands from 135 k-points that symmetry leaves distinct, and misses further points near the edges by about 1 meV.", "Each mass is that of one parabolic band with as many electrons and the same conductivity or Seebeck coefficient.", "The values without an axis are for grains of all orientations side by side. In so low a symmetry the axes are the conductivity's principal ones, which are found anew at each doping and temperature.", "While one sign of carrier conducts, the coefficient depends on how the relaxation time changes with energy, and not on its length. The second set of values has scattering in proportion to the density of states, which in doped crystals missed measurements by more, nearly always falling short, and sometimes had the wrong sign.", "The highest power factor is sought among the dopings of 10¹⁷ to 10²¹ per cm³ that give the coefficient the carriers' own sign, and leave the Fermi level within 0.5 eV of the gap.", "Doping only moves the Fermi level in the static crystal's bands, which is crude at 10²¹ per cm³. Phonon drag and polarons are left out, and whether the crystal can be so doped or so heated isn't calculated.", "The remaining notes are on the crystal's structure and ground state.", "Another structure of this formula may hold other molecules, as an isomer does, and then isn't a form of the same compound.", "The gap in r²SCAN+rVV10 is typically 20 to 30% too narrow, by our tests."], "caution": "The crystal's structure or ground state is in some doubt; see the notes after the results.", "values": {"net_doping_per_cm3": [1e+18, 1e+19, 1e+20, 1e+21], "seebeck_coefficient_microvolt_per_K": {"300 K": [-565, -368, -181, -50], "600 K": [-653, -455, -260, -88], "900 K": [-696, -498, -301, -113]}, "seebeck_coefficient_with_scattering_by_density_of_states_microvolt_per_K": {"300 K": [-508, -312, -132, -10], "600 K": [-596, -398, -205, -51], "900 K": [-648, -450, -255, -84]}, "seebeck_coefficient_by_axis_microvolt_per_K": {"best conducting": {"300 K": [-569, -372, -186, -67], "600 K": [-668, -471, -277, -111], "900 K": [-717, -519, -322, -134]}, "second": {"300 K": [-563, -366, -179, -34], "600 K": [-640, -442, -246, -60], "900 K": [-675, -477, -279, -81]}, "third": {"300 K": [-560, -363, -175, -23], "600 K": [-634, -436, -239, -48], "900 K": [-668, -469, -271, -72]}}, "conductivity_over_relaxation_time_1e18_per_ohm_m_s": {"300 K": [0.015, 0.15, 1.5, 11], "600 K": [0.013, 0.13, 1.3, 9.7], "900 K": [0.011, 0.11, 1.1, 8.5]}, "conductivity_over_relaxation_time_by_axis_1e18_per_ohm_m_s": {"best conducting": {"300 K": [0.022, 0.21, 2.1, 18], "600 K": [0.02, 0.2, 1.9, 17], "900 K": [0.018, 0.18, 1.7, 16]}, "second": {"300 K": [0.013, 0.13, 1.2, 8.2], "600 K": [0.01, 0.1, 0.99, 6.6], "900 K": [0.0079, 0.078, 0.76, 5.3]}, "third": {"300 K": [0.012, 0.12, 1.1, 6.9], "600 K": [0.0093, 0.093, 0.88, 5.4], "900 K": [0.0069, 0.069, 0.66, 4.3]}}, "fermi_level_above_the_conduction_band_bottom_eV": {"300 K": [-0.11, -0.04, 0.03, 0.17], "600 K": [-0.27, -0.15, -0.02, 0.16], "900 K": [-0.46, -0.28, -0.1, 0.13]}, "conductivity_mass_in_electron_masses": {"300 K": [1.8, 1.8, 1.9, 2.5], "600 K": [2.2, 2.2, 2.2, 2.9], "900 K": [2.6, 2.6, 2.7, 3.3]}, "seebeck_mass_in_electron_masses": {"300 K": [1.7, 1.7, 1.8, 1.7], "600 K": [1.7, 1.7, 1.7, 1.5], "900 K": [1.6, 1.6, 1.6, 1.4]}, "highest_power_factor_over_relaxation_time_1e10_W_per_m_K2_s": {"300 K": 5.1, "600 K": 11, "900 K": 14}, "doping_at_that_power_factor_per_cm3": {"300 K": 2e+20, "600 K": 3e+20, "900 K": 4e+20}, "seebeck_coefficient_at_that_power_factor_microvolt_per_K": {"300 K": -141, "600 K": -166, "900 K": -180}, "gap_of_these_bands_eV": 3.53}, "structure": {"cell": {"a": 9.463, "b": 11.384, "c": 7.483, "beta": 96.68}, "sites": [["Ag", "8f", 0.1222, 0.1191, 0.1268], ["C", "8f", 0.0681, 0.3727, 0.5467], ["C", "8f", 0.1227, 0.2594, 0.6218], ["N", "8f", 0.0737, 0.1545, 0.565], ["N", "8f", 0.1475, 0.0759, 0.6723], ["N", "8f", 0.2249, 0.246, 0.7596], ["N", "8f", 0.2376, 0.1299, 0.7894], ["H", "8f", 0.0404, 0.3871, 0.9216], ["H", "8f", 0.0633, 0.3726, 0.4004], ["H", "8f", 0.1356, 0.4451, 0.6007]], "relaxed_in": "r²SCAN+rVV10", "starting_structure": "a measured one from the Crystallography Open Database"}, "ground_state": {"method": "r²SCAN+rVV10", "program": "dft", "energy_above_hull_meV_per_atom": 287, "magnetic_order": "none"}, "notes_on_the_results": {"notes": ["The bands have a gap of 3.53 eV, against a gap of 3.57 eV without spin–orbit coupling.", "Within 0.3 eV of their bottom, the conduction bands have minima at the zone-boundary point k = (0, 1, 0) (one valley). Here k is in the reciprocal axes of the conventional cell. Valleys with a barrier of under 15 meV between them count as one.", "The remaining notes are on the crystal's structure and ground state.", "The crystal's strongest bonds, judged by their lengths, formed layers before its relaxation, and now form a three-dimensional network.", "Another structure of this formula, in space group C2/c too but with its atoms arranged differently, lies 73 meV per atom below the crystal."]}, "run_times": {"this_property": ["r²SCAN single point (40 atoms, 3×3×3 k-mesh): 19 s on 4 vCPUs (AMD EPYC).", "r²SCAN single point (40 atoms, 96 k-points): 11 s on 16 vCPUs (AMD EPYC).", "r²SCAN single point with band energies, 2 runs (40 atoms, 3×3×3 k-mesh): 12 s (bands at 74 k-points) and 13 s (bands at 31 k-points) on 16 vCPUs (AMD EPYC).", "r²SCAN+SOC single point with band energies, 2 runs (40 atoms, 3×3×3 k-mesh): 22 s (bands at 33 k-points) and 1.9 min (bands at 138 k-points) on 16 vCPUs.", "BoltzTraP2, band interpolation and Boltzmann transport (40 atoms, 20 bands, 135 irreducible k-points): 5 s on 4 vCPUs (AMD EPYC).", "BoltzTraP2, band interpolation and search for valleys (40 atoms, 20 bands, 135 irreducible k-points): 3 s on 4 vCPUs (AMD EPYC).", "Together these used 48 vCPU-minutes."]}}